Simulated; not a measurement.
{"formula": "Tl2W3MoO12", "space_group": "C2/m", "property": "refractive index and optical absorption", "method": {"name": "r²SCAN+U by independent particles, moved to HSE06's gap, without excitons, local fields, phonons or spin–orbit coupling", "program": "dft", "known_error": "We have no test on magnets, and in our tests on 54 other crystals with direct gaps over 1.2 eV, it missed the refractive index measured below the gap by 3% on average."}, "notes": ["In a magnet one shift for all transitions is crude, and those within an ion's own shell, which colour many such crystals, are missing. With Tl, spin–orbit coupling could lower the edge by anything from almost nothing to about 1.2 eV, and no value from this spectrum is corrected for that. If p, d or f levels of Tl and W form a band edge, spin–orbit coupling mixes them, which can brighten a weak or forbidden transition, though not one that parity forbids, and can shrink the spread between polarisations.", "Spin–orbit coupling, which is left out, may change the gap and this spectrum.", "The onsets share the error of HSE06's gap. In our one test on a magnet of a 4d or 5d metal HSE06's gap was about 2 eV wider than the measured one, and in 44 magnetic insulators of 3d metals it missed by 0.7 eV on average.", "Coordinates of k are in the reciprocal axes of the conventional cell.", "The remaining notes are on the crystal's structure and ground state.", "The gap in r²SCAN+U may be too narrow, but a U on Mo or W can also open a gap in a crystal that is really a metal.", "r²SCAN+U can choose the wrong magnetic order, or give one to a crystal that really has none.", "With a U, an order of the d orbitals can distort a crystal far more than it really does."], "caution": "Some of these results are doubtful; see the notes after them.", "values": {"refractive_index_at_long_wavelengths": 2.47, "electronic_permittivity": 6.11, "refractive_index_at_589_nm": 2.65, "refractive_index_at_589_nm_by_polarisation": {"at 58° from c": 2.47, "along b": 2.55, "at 22° from a": 2.92}, "birefringence_at_long_wavelengths": 0.182, "birefringence_at_589_nm": 0.453, "abbe_number": null, "onset_of_direct_absorption_at_1_per_μm_eV": 1.53, "onset_above_band_gap_eV": 0.6, "onset_of_direct_absorption_at_10_per_μm_eV": 3.52, "direct_absorption_at_589_nm_per_μm": 3.9, "efficiency_of_an_ideal_solar_cell_0.5_μm_thick_by_direct_absorption_percent": 16.4}, "structure": {"cell": {"a": 12.65, "b": 7.276, "c": 7.35, "beta": 125.44}, "sites": [["Tl", "4i", 0.3346, 0, 0.1267], ["W", "2a", 0, 0, 0], ["W", "4f", 0.25, 0.25, 0.5], ["Mo", "2c", 0, 0, 0.5], ["O", "4i", 0.0687, 0, 0.8325], ["O", "4i", 0.3085, 0, 0.5573], ["O", "8j", 0.1255, 0.1837, 0.1934], ["O", "8j", 0.1302, 0.1914, 0.5654]], "relaxed_in": "r²SCAN+U (U = 3 eV on W and 2.7 eV on Mo)", "starting_structure": "a calculated one from the Alexandria database"}, "ground_state": {"method": "r²SCAN+U", "program": "dft", "energy_above_hull_meV_per_atom": 29, "magnetic_order": "ferromagnetic", "kind_of_order_is_decided_in_this_method": false}, "notes_on_the_results": {"notes": ["Every transition is moved up by 0.02 eV, which makes the least direct gap 1.31 eV, as in HSE06. The band gap in HSE06 is 0.93 eV, and without phonons nothing is absorbed between the two.", "The transition across r²SCAN+U's least direct gap, at a point near k = (0.78, 0.39, −0.56), is weak: its Kane energy 2|p|²/m is 0.02 eV, as a mean over polarisations. The first transition at that point whose mean Kane energy is 1 eV or more lies 2.40 eV higher.", "Some polarisation reaches 1 per μm at 1.49 eV, and at 1.75 eV all of them do, a spread of 0.26 eV. The first polarisation lies at 10° from a and the last along b, 90° apart.", "Up to 8 eV, the mean ε₂, smoothed by 0.1 eV, has peaks of 1.4 at 2.4 eV and 12 at 4.4 eV.", "Light of 589 nm lies above the direct gap, so the index there is the real part of a complex one, which we haven't tested and which can change fast with the wavelength. The mean index doesn't rise from 656 nm to 486, where it is 2.64 and 2.63, so it has no Abbe number.", "Sunlight (AM1.5G) offers 51.7 mA/cm² above the band gap of 0.93 eV, of which a film 500 nm thick on a mirror, with no reflection at its front, absorbs 28.5 by direct transitions. With only the radiative loss of a perfect absorber with that gap, a film's efficiency would be 16.4%. With so indirect a gap a real film also absorbs with a phonon's help, as silicon does, and could be far more efficient.", "HSE06 can hold up moments and open a false gap in a compound of a 4d or 5d metal that is really a metal, as many ruthenates and molybdates are.", "The remaining notes are on the crystal's structure and ground state.", "The crystal's relaxation began in space group R-3m with 18 atoms in the primitive cell, and didn't keep that symmetry.", "The magnetic order is undecided, since the lowest states are too close to rank with confidence."]}, "run_times": {"this_property": ["HSE06 single point with band energies, 2 runs (18 atoms, 3×3×3 k-mesh, bands at 8 k-points, spin-polarised): 89 to 90 s each on 16 vCPUs (Intel Xeon).", "PBEsol+U single point, 2 runs (18 atoms, 2×2×2 k-mesh, spin-polarised): 6 to 8 s each on 4 vCPUs (Intel Xeon).", "PBEsol+U search for the lowest filling of the orbitals (18 atoms, 2×2×2 k-mesh, spin-polarised, light settings): 1.8 min on 4 vCPUs (Intel Xeon).", "r²SCAN+U single point with independent-particle optics (18 atoms, 5×5×5 k-mesh, 156 bands, k·p interpolation between the k-points, spin-polarised): 95 s on 16 vCPUs (Intel Xeon).", "r²SCAN+U single point with independent-particle optics (18 atoms, 5×5×5 k-mesh, 1 k-point for the optics, 44 empty bands, spin-polarised): 52 s on 16 vCPUs (Intel Xeon).", "Together these used 95 vCPU-minutes."]}}